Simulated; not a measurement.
{"formula": "AuScO3", "space_group": "Cmmm", "property": "electric field gradients and quadrupole couplings", "method": {"name": "r²SCAN", "program": "dft", "known_error": "These runs use's own PAW data, which differ from the ground state's."}, "notes": ["The gradients are for atoms at rest. Vzz is the tensor's principal value of largest size. A coupling is the size of eQVzz/h, for the isotope's tabulated quadrupole moment Q (Stone, IAEA, INDC(NDS)-0833, 2021). A site's number counts its element's sites in the structure's order.", "Spin–orbit coupling is left out, which can move the gradients at and beside Au. In our tests it moved some heavy elements' by next to nothing, and Bi's in Bi₂Se₃ by over half."], "caution": "Some of these results are doubtful; see the notes after them.", "structure": {"cell": {"a": 8.07, "b": 10.085, "c": 3.159}, "sites": [["Au", "2a", 0, 0, 0], ["Au", "2b", 0.5, 0, 0], ["Sc", "4f", 0.25, 0.25, 0.5], ["O", "4j", 0, 0.1312, 0.5], ["O", "8p", 0.1697, 0.3604, 0]], "relaxed_in": "r²SCAN", "starting_structure": "a calculated one from the Alexandria database"}, "values": {"sites": {"Au1": {"Vzz_1e21_V_per_m2": 20.8, "asymmetry": 0.98, "isotope": "197Au", "quadrupole_coupling_size_MHz": 276, "highest_NQR_line_MHz": 158}, "Au2": {"Vzz_1e21_V_per_m2": 12.9, "asymmetry": 0.15, "Vzz_axis": "along c", "isotope": "197Au", "quadrupole_coupling_size_MHz": 170, "highest_NQR_line_MHz": 85.5}, "Sc": {"Vzz_1e21_V_per_m2": 8.96, "asymmetry": 0.52, "isotope": "45Sc", "quadrupole_coupling_size_MHz": 47.6, "highest_NQR_line_MHz": 9.92}, "O1": {"Vzz_1e21_V_per_m2": -11.6, "asymmetry": 0.48, "isotope": "17O", "quadrupole_coupling_size_MHz": 7.2, "highest_NQR_line_MHz": 2.08}, "O2": {"Vzz_1e21_V_per_m2": 11.3, "asymmetry": 0.0, "isotope": "17O", "quadrupole_coupling_size_MHz": 7.01, "highest_NQR_line_MHz": 2.1}}}, "ground_state": {"method": "r²SCAN", "program": "dft", "energy_above_hull_meV_per_atom": 49, "magnetic_order": "none"}, "notes_on_the_results": {"notes": ["By Löwdin's projections in the DFT code, Au1's d orbitals hold 9.03 electrons, and dxy + dx²−y² − (dxz + dyz)/2 − dz² is +0.34, with z along the axis of Vzz; Au2's d orbitals hold 8.95 electrons, and dxy + dx²−y² − (dxz + dyz)/2 − dz² is −0.73, with z along the axis of Vzz. These counts move charge from anions to cations, so they compare only between sites with like neighbours, and to about 0.03 electron. A positive imbalance makes Vzz more positive, but uneven p orbitals, which aren't counted, often outweigh it.", "The gradient at Au1 and Au2 is less sure than the known error says. Those of linear gold(I) were 11 to 38% too small, and those of square-planar gold(III) up to 1.9 mm/s off, most of all where the measured one is near zero.", "Where the asymmetry is near 1, Vzz's sign and axis say little.", "The remaining notes are on the crystal's structure and ground state.", "In our tests on compounds of Rh, Ir, Pd, Pt or Au with oxygen or a halogen, so narrow a gap in r²SCAN was typically 45 to 65% narrower than HSE06's, which may itself be too wide."]}, "run_times": {"this_property": ["r²SCAN single point with electric field gradients (10 atoms, 300 k-points): 18 s on 4 vCPUs (Intel Xeon).", "r²SCAN single point (10 atoms, 300 k-points): 14 s on 4 vCPUs (AMD EPYC).", "Together these used 2.1 vCPU-minutes."]}}